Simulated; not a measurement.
{"formula": "LaMn2Pt3", "space_group": "P6/mmm", "property": "magnetic ground state among collinear orders", "method": {"name": "r²SCAN", "program": "dft", "known_error": "On metals of V to Ni other than oxides and halides in our tests, it told rightly whether a magnet has a net moment or is an antiferromagnet in 82 of 96, made strong magnets' net moments 14% too large on average, and gave moments to 13 of 22 that have no magnetic order. Its competing phases and elements may have used any of our builds. Put on one zero, their energies agreed within 0.13 meV per atom in nine of ten, but about one magnetic run in fifty ended in another state."}, "notes": ["The moments are spins alone, and a site's is that within a sphere whose radius is about 0.4 of its atom's shortest bond.", "The values with spin–orbit coupling rest on a further run, with no atom moved and the spins started along c. All the others leave it out.", "Moments that are too large can reverse the polarisation's sign, as they do in iron.", "In our tests r²SCAN made most magnetic metals' net moments too large, a few by over half. A weak moment can be several times too large, and even a large one may not be real.", "r²SCAN's large moments on Mn made several metals' volumes over 5% too large in our tests."], "caution": "Some of these results are doubtful; see the notes after them.", "structure": {"cell": {"a": 5.572, "c": 4.138}, "sites": [["La", "1a", 0, 0, 0], ["Mn", "2c", "1/3", "2/3", 0], ["Pt", "3g", 0.5, 0, 0.5]], "relaxed_in": "r²SCAN", "starting_structure": "a calculated one from the Alexandria database"}, "values": {"magnetic_order": "ferromagnetic", "kind_of_order_is_decided_in_this_method": true, "net_moment_μB_per_formula_unit": 8.4, "magnetisation_T": 0.88, "site_moments_μB": {"La": -0.11, "Mn": 3.91, "Pt": 0.25}, "spin_polarisation_at_fermi_level_percent": -20, "with_spin_orbit": {"sizes_of_spin_moments_μB": {"Mn": 3.89, "Pt": 0.25}, "net_spin_moment_μB_per_formula_unit": 8.36}, "without_it_on_the_same_k_points": {"sizes_of_spin_moments_μB": {"Mn": 3.91, "Pt": 0.26}, "net_spin_moment_μB_per_formula_unit": 8.42}, "list_of_orders": [{"order": "parallel spins", "energy_meV_per_magnetic_atom": 0}, {"order": "spins opposed in 1/3 of the Mn–Mn pairs at 3.22 Å, none at 4.14 Å and all at 6.43 Å", "energy_meV_per_magnetic_atom": 7.9}, {"order": "spins opposed in 1/3 of the Mn–Mn pairs at 3.22 Å, none at 4.14 Å and 2/3 at 6.43 Å", "energy_meV_per_magnetic_atom": 11.1}, {"order": "spins opposed in all of the Mn–Mn pairs at 3.22 Å, none at 4.14 Å and all at 6.43 Å", "energy_meV_per_magnetic_atom": 17.6}]}, "ground_state": {"method": "r²SCAN", "program": "dft", "energy_above_hull_meV_per_atom": 81}, "notes_on_the_results": {"notes": ["By their coarse meshes of k-points, the list's energies can be several meV off.", "The polarisation is averaged over about 0.1 eV, and is negative since it favours the minority spin.", "This is the lowest state found from nine collinear starts. The list's distances and energies, per Mn, are from rougher runs with fewer k-points, on the structure relaxed from parallel spins. With the full k-points, and relaxed only where that promised a gain, the best other state lies 5.6 meV per Mn higher. The list leaves out further states, from +31 up."]}}